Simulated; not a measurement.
{"material": "amorphous SiO₂/largely crystalline HfO₂ with an oxide layer of 75% Ge and 25% Mg", "family": "dipole layers between amorphous silica and largely crystalline hafnia", "design": {"dopant": "Mg", "codopant": "Ge", "share": 75}, "added_cations_1e14_per_cm2": {"Ge": 5.44, "Mg": 1.81}, "method": "Learned potentials made this structure. NEP89 quenched the two films, and PET-MAD relaxed them, and then, with every mass set to 25 u, melted the middle of the stack at 5000 K, held it at 3200 K for 4.5 ps, cooled it to 1400 K in 9 ps and then to 100 K, and relaxed it. r²SCAN at 500 eV (PAW, Γ point, dipole correction) then relaxed it for up to 12 steps, towards 0.12 eV/Å. Atoms tagged 0 stayed where the potentials put them, and those tagged 2 moved as one body. The undoped stacks' and crystalline oxides' values were calculated beforehand in the DFT code, with the same PAW files. A threshold shift is the vacuum step of a blank, which is the same stack with a layer of HfO₂, less this stack's.", "check_against_measurements": "This method missed its check: for six elements, differences between mean shifts were 0.32 V off, where 0.25 was allowed and predicting no change gives 0.44. That supports a large change's direction, and not its size. The other quantities are unchecked. No measured shift was compared for Ge.", "limits": "There is no silicon channel, gate metal or fixed charge, and the layer was put at the interface by hand. The potentials have no explicit long-range electrostatics. PET-MAD's energies favour large dipoles more than r²SCAN's do, so it probably exaggerates differences between layers. The slab's free faces can set its gap. The melt's height is fixed by an assumed volume for each oxide, which the added thickness mostly repeats.", "note": "This is one small glass. Its step scatters from glass to glass by 0.6 to 1.2 V, depending on the layer, so only the mean of many is a prediction. A state's shares are as the DFT code divides it among the atoms, and another division would give other shares.", "zero_of_the_shifts": "The blank only adds HfO₂ to HfO₂, which should shift nothing, yet its vacuum step lies 0.26 ± 0.05 V from that of the stack with no layer, for an unknown cause. So the zero of these shifts is unsure by about that much, and those from the blank were mostly more negative than the measured ones. This layer's mean shift is negative from the blank and positive from the stack with no layer, so the calculation doesn't show which way it moves a threshold.", "threshold_shift_of_all_cells_V": {"mean": -0.193, "standard_error": 0.07, "cells": 127, "mean_from_the_stack_with_no_layer": 0.063}, "r2SCAN": {"vacuum_step_hafnia_less_silica_eV": -1.208, "slab_gap_eV": 4.051, "highest_filled_state_shares": {"O": 0.96, "Si": 0.01, "Hf": 0.03, "Ge": 0.0, "Mg": 0.0}, "lowest_empty_state_shares": {"O": 0.55, "Si": 0.02, "Hf": 0.25, "Ge": 0.16, "Mg": 0.02}, "threshold_shift_V": 0.192, "largest_force_left_eV_per_angstrom": 0.059, "dopants": {"Ge": {"effective_coordination_number": 4.2, "oxygen_bond_angstrom": 1.782, "share_of_its_oxygens_on_Si": 0.43, "share_of_its_oxygens_on_Hf": 0.38}, "Mg": {"effective_coordination_number": 4.91, "oxygen_bond_angstrom": 2.092, "share_of_its_oxygens_on_Si": 0.4, "share_of_its_oxygens_on_Hf": 0.4}}, "Si_O_Si_bridges": 42, "oxygens_on_one_Si": 12, "O_O_bonds": 0}, "structure_from_the_learned_potentials": {"cell_angstrom": [10.5, 10.5, 29.0], "elements": "O Si O O O Si Si Si Si O O Si O O O O Si O O O O O O Si O Si O O O O O Si O O O O Si O O Si O O Si O Si Si O O O Si Si Si Si O Si Si O Si O O O Si Si O O O O O O O O O O Hf O O O Hf Hf Hf O O O Hf O O O O Hf Hf Hf Hf O Hf Hf O O O O O Hf Hf O O O Hf Hf Hf O O O O O O O Hf O O O O O O O Hf O O Hf Hf Hf O O Hf O O O O Hf O O O O O O Hf O O Ge O Mg O O O O Ge Ge Ge Mg O O Ge O Ge O O O O", "tags": "1001110111111100000110001101011101111010101110000101000111010000011100012222111221212111111121221122212122212222111211122112121221112211221122121111111111111111111111", "positions_angstrom": [[3.429, 0.097, 9.885], [4.524, 10.298, 5.905], [1.972, 4.996, 6.451], [2.059, 10.048, 12.081], [0.129, 6.15, 13.235], [3.375, 3.518, 11.869], [3.104, 3.962, 7.021], [9.826, 7.479, 13.74], [7.081, 8.56, 12.856], [0.679, 8.505, 10.499], [0.297, 9.374, 17.848], [0.59, 9.514, 11.776], [2.807, 2.025, 11.562], [8.153, 4.475, 11.207], [4.598, 0.019, 7.543], [3.506, 0.895, 5.242], [0.924, 6.164, 6.916], [7.426, 4.479, 6.298], [9.435, 8.549, 8.615], [1.849, 4.871, 14.787], [7.777, 9.779, 12.065], [1.912, 10.171, 6.847], [0.801, 6.593, 8.485], [9.848, 1.529, 6.249], [0.007, 8.755, 13.054], [8.223, 4.475, 16.518], [3.828, 8.836, 5.681], [7.975, 1.912, 11.743], [4.62, 3.964, 6.354], [2.202, 4.642, 12.126], [4.754, 6.256, 9.904], [10.403, 7.53, 9.461], [3.237, 8.404, 8.2], [4.096, 3.417, 13.328], [6.279, 9.235, 14.178], [2.588, 7.016, 13.389], [3.219, 0.454, 11.45], [7.57, 10.186, 7.498], [9.483, 4.977, 15.537], [2.565, 8.672, 6.725], [10.158, 0.326, 11.605], [9.697, 3.078, 6.656], [8.158, 3.382, 12.406], [6.123, 7.742, 11.82], [5.886, 7.385, 10.224], [2.15, 1.126, 6.125], [9.974, 0.565, 7.562], [9.91, 5.659, 6.532], [6.497, 2.114, 6.885], [4.699, 4.727, 9.365], [7.138, 0.727, 6.315], [8.569, 0.479, 11.328], [8.919, 4.444, 7.004], [8.658, 4.427, 8.623], [4.135, 9.626, 8.828], [8.367, 5.431, 9.916], [5.4, 8.784, 9.518], [1.698, 5.622, 13.364], [6.092, 4.233, 8.5], [4.559, 10.483, 12.233], [2.488, 2.455, 7.021], [8.942, 10.105, 8.381], [6.124, 3.7, 6.957], [1.508, 7.546, 6.242], [8.492, 1.073, 5.47], [7.21, 6.58, 9.686], [8.458, 0.298, 9.742], [9.609, 6.406, 10.3], [3.309, 4.565, 8.486], [6.03, 0.002, 5.369], [0.724, 1.404, 5.392], [4.462, 3.843, 10.713], [3.63, 2.653, 21.94], [5.38, 3.769, 22.221], [0.133, 5.18, 21.74], [5.374, 5.14, 23.69], [2.054, 3.788, 20.109], [7.274, 1.144, 19.678], [7.248, 4.806, 19.612], [7.133, 1.186, 23.331], [7.131, 10.43, 21.749], [9.204, 1.305, 19.542], [1.879, 10.39, 23.703], [5.088, 2.332, 17.521], [7.128, 7.904, 21.932], [1.276, 10.138, 15.455], [3.19, 9.564, 17.674], [7.288, 10.152, 18.382], [1.912, 7.735, 18.313], [3.658, 10.26, 19.58], [10.324, 5.453, 19.419], [1.862, 2.803, 18.352], [3.618, 5.18, 21.74], [7.02, 9.856, 16.352], [8.884, 3.768, 22.224], [8.877, 5.143, 23.691], [6.726, 8.047, 17.189], [6.082, 6.409, 19.053], [8.886, 10.391, 23.701], [5.381, 10.391, 23.704], [5.378, 9.021, 22.231], [3.551, 5.169, 19.643], [3.627, 10.429, 21.747], [8.342, 2.904, 15.979], [0.133, 2.653, 21.942], [3.624, 6.431, 23.325], [1.881, 3.771, 22.228], [0.045, 10.373, 19.631], [0.132, 10.431, 21.743], [0.126, 7.905, 21.935], [5.384, 2.333, 23.751], [1.873, 7.584, 23.755], [5.564, 0.637, 16.523], [5.349, 9.042, 20.067], [4.95, 1.212, 19.292], [3.632, 1.184, 23.331], [8.978, 3.967, 20.225], [8.59, 4.889, 18.006], [0.802, 2.508, 15.553], [1.883, 2.333, 23.758], [5.378, 7.581, 23.753], [8.889, 9.145, 20.15], [6.848, 2.764, 18.539], [7.125, 6.434, 23.32], [0.623, 4.237, 17.904], [7.123, 5.179, 21.736], [5.493, 6.469, 17.029], [8.878, 9.021, 22.227], [0.132, 1.182, 23.331], [9.53, 3.287, 13.288], [5.332, 4.156, 20.178], [7.224, 8.145, 19.376], [7.134, 2.654, 21.937], [8.874, 7.583, 23.752], [0.192, 6.806, 17.941], [1.899, 9.064, 20.033], [1.876, 9.021, 22.228], [3.626, 7.904, 21.941], [4.928, 3.283, 15.707], [8.892, 10.168, 15.864], [1.877, 5.141, 23.702], [8.882, 2.334, 23.758], [8.509, 6.583, 19.794], [0.126, 6.435, 23.325], [10.052, 7.727, 15.356], [3.002, 1.641, 17.005], [2.87, 0.041, 16.106], [6.737, 5.089, 16.364], [0.641, 5.816, 16.263], [3.459, 1.039, 14.643], [6.11, 1.295, 13.973], [8.223, 7.532, 13.429], [2.023, 7.407, 16.201], [9.854, 3.221, 15.017], [10.395, 9.324, 16.127], [5.625, 2.961, 14.147], [2.731, 2.989, 15.039], [6.924, 3.829, 13.388], [4.658, 6.674, 15.277], [4.834, 0.037, 13.965], [1.743, 1.053, 19.38], [3.214, 7.538, 14.938], [3.711, 6.593, 18.118], [1.8, 6.321, 19.788], [3.819, 9.241, 15.012], [3.659, 3.781, 18.099]]}, "structure_after_r2SCAN": {"cell_angstrom": [10.5, 10.5, 29.0], "elements": "O Si O O O Si Si Si Si O O Si O O O O Si O O O O O O Si O Si O O O O O Si O O O O Si O O Si O O Si O Si Si O O O Si Si Si Si O Si Si O Si O O O Si Si O O O O O O O O O O Hf O O O Hf Hf Hf O O O Hf O O O O Hf Hf Hf Hf O Hf Hf O O O O O Hf Hf O O O Hf Hf Hf O O O O O O O Hf O O O O O O O Hf O O Hf Hf Hf O O Hf O O O O Hf O O O O O O Hf O O Ge O Mg O O O O Ge Ge Ge Mg O O Ge O Ge O O O O", "tags": "1001110111111100000110001101011101111010101110000101000111010000011100012222111221212111111121221122212122212222111211122112121221112211221122121111111111111111111111", "positions_angstrom": [[3.423, 0.071, 9.884], [4.524, 10.298, 5.905], [1.972, 4.996, 6.451], [2.116, 9.948, 12.101], [0.27, 6.005, 13.078], [3.485, 3.386, 11.817], [3.104, 3.962, 7.021], [9.95, 7.293, 13.634], [7.217, 8.414, 12.779], [0.705, 8.488, 10.477], [0.507, 8.978, 17.724], [0.64, 9.458, 11.782], [2.911, 1.893, 11.612], [8.123, 4.456, 11.153], [4.598, 0.019, 7.543], [3.506, 0.895, 5.242], [0.924, 6.164, 6.916], [7.426, 4.479, 6.298], [9.435, 8.549, 8.615], [1.975, 4.657, 14.63], [7.883, 9.666, 12.021], [1.912, 10.171, 6.847], [0.801, 6.593, 8.485], [9.848, 1.529, 6.249], [0.083, 8.636, 13.033], [8.45, 4.103, 16.352], [3.828, 8.836, 5.681], [7.981, 1.845, 11.685], [4.62, 3.964, 6.354], [2.298, 4.49, 11.99], [4.754, 6.205, 9.938], [10.399, 7.53, 9.454], [3.237, 8.404, 8.2], [4.228, 3.322, 13.267], [6.447, 9.068, 14.114], [2.759, 6.809, 13.269], [3.296, 0.324, 11.478], [7.57, 10.186, 7.498], [9.686, 4.674, 15.39], [2.565, 8.672, 6.725], [10.208, 0.275, 11.638], [9.697, 3.078, 6.656], [8.212, 3.323, 12.306], [6.197, 7.655, 11.772], [5.886, 7.35, 10.187], [2.15, 1.126, 6.125], [9.974, 0.565, 7.562], [9.91, 5.659, 6.532], [6.497, 2.114, 6.885], [4.706, 4.692, 9.359], [7.138, 0.727, 6.315], [8.624, 0.42, 11.327], [8.919, 4.444, 7.004], [8.658, 4.427, 8.623], [4.135, 9.626, 8.828], [8.354, 5.436, 9.89], [5.391, 8.753, 9.504], [1.82, 5.452, 13.234], [6.092, 4.233, 8.5], [4.648, 10.277, 12.174], [2.488, 2.455, 7.021], [8.942, 10.105, 8.381], [6.124, 3.7, 6.957], [1.508, 7.546, 6.242], [8.492, 1.073, 5.47], [7.198, 6.566, 9.597], [8.498, 0.282, 9.744], [9.581, 6.422, 10.293], [3.309, 4.565, 8.486], [6.03, 0.002, 5.369], [0.724, 1.404, 5.392], [4.541, 3.715, 10.644], [3.873, 2.206, 21.785], [5.623, 3.323, 22.067], [0.376, 4.733, 21.585], [5.616, 4.694, 23.536], [2.287, 3.399, 19.986], [7.504, 0.755, 19.544], [7.489, 4.384, 19.446], [7.376, 0.74, 23.176], [7.374, 9.983, 21.594], [9.43, 0.882, 19.36], [2.122, 9.944, 23.548], [5.291, 1.972, 17.403], [7.37, 7.457, 21.777], [1.434, 9.864, 15.357], [3.398, 9.201, 17.534], [7.463, 9.756, 18.267], [2.133, 7.341, 18.173], [3.882, 9.853, 19.433], [10.561, 5.035, 19.27], [2.084, 2.404, 18.279], [3.861, 4.734, 21.585], [7.199, 9.494, 16.253], [9.127, 3.322, 22.069], [9.12, 4.696, 23.536], [6.931, 7.658, 17.044], [6.3, 5.986, 18.893], [9.128, 9.944, 23.546], [5.624, 9.944, 23.549], [5.621, 8.574, 22.076], [3.802, 4.791, 19.497], [3.87, 9.982, 21.592], [8.578, 2.565, 15.741], [0.376, 2.207, 21.787], [3.867, 5.985, 23.17], [2.124, 3.324, 22.073], [0.267, 9.961, 19.499], [0.375, 9.984, 21.588], [0.369, 7.458, 21.78], [5.627, 1.887, 23.596], [2.116, 7.137, 23.6], [5.768, 0.318, 16.331], [5.571, 8.605, 19.916], [5.176, 0.806, 19.138], [3.875, 0.737, 23.176], [9.21, 3.529, 20.067], [8.83, 4.462, 17.848], [0.99, 2.195, 15.162], [2.126, 1.886, 23.603], [5.621, 7.134, 23.598], [9.121, 8.723, 19.989], [7.086, 2.35, 18.366], [7.368, 5.987, 23.165], [0.873, 3.828, 17.742], [7.366, 4.733, 21.581], [5.709, 6.08, 16.872], [9.121, 8.575, 22.072], [0.375, 0.736, 23.176], [9.651, 3.208, 13.055], [5.574, 3.721, 20.02], [7.443, 7.727, 19.227], [7.377, 2.208, 21.782], [9.117, 7.137, 23.597], [0.407, 6.413, 17.818], [2.14, 8.636, 19.888], [2.119, 8.575, 22.073], [3.869, 7.458, 21.786], [5.046, 3.029, 15.641], [9.06, 9.851, 15.793], [2.12, 4.695, 23.547], [9.125, 1.887, 23.603], [8.736, 6.157, 19.641], [0.369, 5.989, 23.17], [10.202, 7.438, 15.254], [3.191, 1.275, 16.925], [3.043, -0.277, 15.981], [6.96, 4.71, 16.218], [0.831, 5.492, 16.122], [3.61, 0.795, 14.552], [6.227, 1.17, 13.792], [8.347, 7.356, 13.314], [2.216, 7.094, 16.065], [10.047, 2.963, 14.747], [10.577, 9.019, 16.018], [5.755, 2.816, 14.067], [2.879, 2.749, 14.868], [7.038, 3.743, 13.363], [4.876, 6.427, 15.14], [5.016, -0.137, 13.896], [1.973, 0.635, 19.288], [3.417, 7.276, 14.818], [3.932, 6.211, 17.963], [2.034, 5.904, 19.637], [3.986, 8.981, 14.885], [3.866, 3.401, 17.992]]}, "run_times": ["melt and quench of 2 cells with the learned potential PET-MAD, 64 runs (166 atoms): 1,960 to 6,501 s each on 4 vCPUs (AMD EPYC, Intel Xeon).", "r²SCAN relaxation, 128 runs (166 atoms): 92 to 930 s each on 16 vCPUs (AMD EPYC, Intel Xeon).", "HSE06 single point, 4 runs (166 atoms): 463 to 975 s each on 16 vCPUs (AMD EPYC, Intel Xeon)."]}